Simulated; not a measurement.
{"series": "The ions of Zr(NH2)2X, in the gas", "what_changes": "the ligand X", "about": "These values are gathered from the members' own records, and the series may have further members that aren't given here. A pair of members is compared in the methods that have both. The methods disagree on it if two put it in opposite orders, each by more than any stated margin, and it's otherwise too close to tell if one is within that margin. Signs are counted likewise. A percentage is null where the mean size is within the margin. Agreement between methods doesn't show that they're right.", "quantities": [{"quantity": "the vertical ionisation energy, in eV", "methods_and_checks": ["Single points in PySCF, in a triple-zeta basis with diffuse functions (quadruple zeta for CCSD(T)), on ωB97X-D3(BJ) structures, with a shared spin–orbit shift and, unless the value is vertical, zero-point energy. A member may never have been made. The check that follows covers only the members that are marked as within it. On 24 measured vertical ionisation energies of transition metals' compounds (d⁰ and d¹⁰ halides and oxides, metallocenes and two carbonyls), ωB97M-V is off by a mean of 0.22 eV (2.3%), which passes the limit of 5% that was set beforehand, as do its trends."], "members": [{"member": "ZrCp(NH2)2 (X = Cp)", "ωB97M-V": 5.64, "PBE0-D3(BJ)": 5.65, "r²SCAN-D4": 5.66, "B2GP-PLYP-D3(BJ)": 5.6, "CCSD(T)": 5.68}, {"member": "ZrCl(NH2)2 (X = Cl)", "ωB97M-V": 6.52, "PBE0-D3(BJ)": 6.53, "r²SCAN-D4": 6.5, "B2GP-PLYP-D3(BJ)": 6.49, "CCSD(T)": 6.55}, {"member": "Zr(NH2)3 (X = NH2, amido)", "ωB97M-V": 5.79, "PBE0-D3(BJ)": 5.81, "r²SCAN-D4": 5.8, "B2GP-PLYP-D3(BJ)": 5.77, "CCSD(T)": 5.85}, {"member": "Zr(NH2)2(NMe2) (X = NMe2, dimethylamido)", "ωB97M-V": 5.56, "PBE0-D3(BJ)": 5.57, "r²SCAN-D4": 5.56, "B2GP-PLYP-D3(BJ)": 5.52, "CCSD(T)": 5.61}], "agreement": {"margin": 0.05, "all methods": {"on_each_member's_sign": {"agree": 4, "disagree": 0}, "on_each_pair's_order": {"agree": 6, "disagree": 0}}, "PBE0-D3(BJ) against ωB97M-V": {"on_each_member's_sign": {"agree": 4, "disagree": 0}, "on_each_pair's_order": {"agree": 6, "disagree": 0}, "mean_difference": 0.0125, "mean_absolute_difference_as_percent_of_the_mean_size": 0.2, "mean_absolute_difference_in_changes_between_members_as_percent_of_their_mean_size": 1.0}, "r²SCAN-D4 against ωB97M-V": {"on_each_member's_sign": {"agree": 4, "disagree": 0}, "on_each_pair's_order": {"agree": 6, "disagree": 0}, "mean_difference": 0.0025, "mean_absolute_difference_as_percent_of_the_mean_size": 0.2, "mean_absolute_difference_in_changes_between_members_as_percent_of_their_mean_size": 4.3}, "B2GP-PLYP-D3(BJ) against ωB97M-V": {"on_each_member's_sign": {"agree": 4, "disagree": 0}, "on_each_pair's_order": {"agree": 6, "disagree": 0}, "mean_difference": -0.0325, "mean_absolute_difference_as_percent_of_the_mean_size": 0.6, "mean_absolute_difference_in_changes_between_members_as_percent_of_their_mean_size": 2.3}, "CCSD(T) against ωB97M-V": {"on_each_member's_sign": {"agree": 4, "disagree": 0}, "on_each_pair's_order": {"agree": 6, "disagree": 0}, "mean_difference": 0.045, "mean_absolute_difference_as_percent_of_the_mean_size": 0.8, "mean_absolute_difference_in_changes_between_members_as_percent_of_their_mean_size": 3.3}}}, {"quantity": "the adiabatic ionisation energy, in eV", "methods_and_checks": ["Single points in PySCF, in a triple-zeta basis with diffuse functions (quadruple zeta for CCSD(T)), on ωB97X-D3(BJ) structures, with a shared spin–orbit shift and, unless the value is vertical, zero-point energy. A member may never have been made. Each ion has the lowest form that any start reached. Other isomers weren't searched for, and may lie lower. The check that follows covers only the members that are marked as within it. On 23 measured adiabatic ionisation energies of transition metals' compounds (small oxides, carbonyls, Cp compounds and three monofluorides), ωB97M-V is off by a mean of 0.22 eV (2.9%), which passes the limit of 5% that was set beforehand, as do its trends."], "members": [{"member": "ZrCp(NH2)2 (X = Cp)", "ωB97M-V": 5.6, "PBE0-D3(BJ)": 5.57, "r²SCAN-D4": 5.6, "B2GP-PLYP-D3(BJ)": 5.56, "CCSD(T)": 5.64}, {"member": "ZrCl(NH2)2 (X = Cl)", "ωB97M-V": 6.42, "PBE0-D3(BJ)": 6.41, "r²SCAN-D4": 6.41, "B2GP-PLYP-D3(BJ)": 6.41, "CCSD(T)": 6.48}, {"member": "Zr(NH2)3 (X = NH2, amido)", "ωB97M-V": 5.72, "PBE0-D3(BJ)": 5.72, "r²SCAN-D4": 5.75, "B2GP-PLYP-D3(BJ)": 5.74, "CCSD(T)": 5.82}, {"member": "Zr(NH2)2(NMe2) (X = NMe2, dimethylamido)", "ωB97M-V": 5.5, "PBE0-D3(BJ)": 5.5, "r²SCAN-D4": 5.53, "B2GP-PLYP-D3(BJ)": 5.48, "CCSD(T)": 5.57}], "agreement": {"margin": 0.05, "all methods": {"on_each_member's_sign": {"agree": 4, "disagree": 0}, "on_each_pair's_order": {"agree": 6, "disagree": 0}}, "PBE0-D3(BJ) against ωB97M-V": {"on_each_member's_sign": {"agree": 4, "disagree": 0}, "on_each_pair's_order": {"agree": 6, "disagree": 0}, "mean_difference": -0.01, "mean_absolute_difference_as_percent_of_the_mean_size": 0.2, "mean_absolute_difference_in_changes_between_members_as_percent_of_their_mean_size": 3.5}, "r²SCAN-D4 against ωB97M-V": {"on_each_member's_sign": {"agree": 4, "disagree": 0}, "on_each_pair's_order": {"agree": 6, "disagree": 0}, "mean_difference": 0.0125, "mean_absolute_difference_as_percent_of_the_mean_size": 0.3, "mean_absolute_difference_in_changes_between_members_as_percent_of_their_mean_size": 5.2}, "B2GP-PLYP-D3(BJ) against ωB97M-V": {"on_each_member's_sign": {"agree": 4, "disagree": 0}, "on_each_pair's_order": {"agree": 6, "disagree": 0}, "mean_difference": -0.0125, "mean_absolute_difference_as_percent_of_the_mean_size": 0.4, "mean_absolute_difference_in_changes_between_members_as_percent_of_their_mean_size": 6.6}, "CCSD(T) against ωB97M-V": {"on_each_member's_sign": {"agree": 4, "disagree": 0}, "on_each_pair's_order": {"agree": 6, "disagree": 0}, "mean_difference": 0.0675, "mean_absolute_difference_as_percent_of_the_mean_size": 1.2, "mean_absolute_difference_in_changes_between_members_as_percent_of_their_mean_size": 6.6}}}, {"quantity": "the adiabatic electron affinity, in eV", "methods_and_checks": ["Single points in PySCF, in a triple-zeta basis with diffuse functions (quadruple zeta for CCSD(T)), on ωB97X-D3(BJ) structures, with a shared spin–orbit shift and, unless the value is vertical, zero-point energy. A member may never have been made. Each ion has the lowest form that any start reached. Other isomers weren't searched for, and may lie lower. The check that follows covers only the members that are marked as within it. On 36 measured adiabatic electron affinities of transition metals' compounds (mostly oxides and carbonyls, with only two halides), ωB97M-V is off by a mean of 0.20 eV (9.8%), which passes the limit of 12% that was set beforehand, as do its trends."], "members": [{"member": "ZrCp(NH2)2 (X = Cp)", "note": "The lowest form found of ZrCp(NH2)2⁻ doesn't hold its electron in ωB97M-V."}, {"member": "ZrCl(NH2)2 (X = Cl)", "ωB97M-V": 0.47, "PBE0-D3(BJ)": 0.35, "r²SCAN-D4": 0.3, "B2GP-PLYP-D3(BJ)": 0.53, "CCSD(T)": 0.64}, {"member": "Zr(NH2)3 (X = NH2, amido)", "ωB97M-V": 0.08, "PBE0-D3(BJ)": 0.03, "r²SCAN-D4": -0.01, "B2GP-PLYP-D3(BJ)": 0.2, "CCSD(T)": 0.31}, {"member": "Zr(NH2)2(NMe2) (X = NMe2, dimethylamido)", "ωB97M-V": 0.1, "PBE0-D3(BJ)": 0.03, "r²SCAN-D4": 0.01, "B2GP-PLYP-D3(BJ)": 0.2, "CCSD(T)": 0.31}], "agreement": {"margin": 0.05, "all methods": {"on_each_member's_sign": {"agree": 1, "disagree": 0, "too_close_to_tell": 2}, "on_each_pair's_order": {"agree": 2, "disagree": 0, "too_close_to_tell": 1}}, "PBE0-D3(BJ) against ωB97M-V": {"on_each_member's_sign": {"agree": 1, "disagree": 0, "too_close_to_tell": 2}, "on_each_pair's_order": {"agree": 2, "disagree": 0, "too_close_to_tell": 1}, "mean_difference": -0.08, "mean_absolute_difference_as_percent_of_the_mean_size": 36.9, "mean_absolute_difference_in_changes_between_members_as_percent_of_their_mean_size": 17.9}, "r²SCAN-D4 against ωB97M-V": {"on_each_member's_sign": {"agree": 1, "disagree": 0, "too_close_to_tell": 2}, "on_each_pair's_order": {"agree": 2, "disagree": 0, "too_close_to_tell": 1}, "mean_difference": -0.117, "mean_absolute_difference_as_percent_of_the_mean_size": 53.8, "mean_absolute_difference_in_changes_between_members_as_percent_of_their_mean_size": 20.5}, "B2GP-PLYP-D3(BJ) against ωB97M-V": {"on_each_member's_sign": {"agree": 3, "disagree": 0}, "on_each_pair's_order": {"agree": 2, "disagree": 0, "too_close_to_tell": 1}, "mean_difference": 0.0933, "mean_absolute_difference_as_percent_of_the_mean_size": 43.1, "mean_absolute_difference_in_changes_between_members_as_percent_of_their_mean_size": 15.4}, "CCSD(T) against ωB97M-V": {"on_each_member's_sign": {"agree": 3, "disagree": 0}, "on_each_pair's_order": {"agree": 2, "disagree": 0, "too_close_to_tell": 1}, "mean_difference": 0.203, "mean_absolute_difference_as_percent_of_the_mean_size": 93.8, "mean_absolute_difference_in_changes_between_members_as_percent_of_their_mean_size": 15.4}}}, {"quantity": "the peak of the total cross section for ionisation by electrons, in Å²", "methods_and_checks": ["The binary-encounter-Bethe (BEB) model, on PySCF's Hartree–Fock orbitals with its threshold moved to DFT's ionisation energy, or on G₀W₀'s levels from ωB97X-D3(BJ). Both have core potentials beyond Ne. On 1 measured peak cross section of a transition metal's compound, BEB on Hartree–Fock's levels is off by 0.30 Å² (2.0%), but that is too few to judge."], "members": [{"member": "ZrCp(NH2)2 (X = Cp)", "BEB on Hartree–Fock's levels": 21.1, "BEB on G₀W₀'s levels": 24.1}, {"member": "ZrCl(NH2)2 (X = Cl)", "BEB on Hartree–Fock's levels": 13.0, "BEB on G₀W₀'s levels": 14.7}, {"member": "Zr(NH2)3 (X = NH2, amido)", "BEB on Hartree–Fock's levels": 13.0, "BEB on G₀W₀'s levels": 14.9}, {"member": "Zr(NH2)2(NMe2) (X = NMe2, dimethylamido)", "BEB on Hartree–Fock's levels": 18.2, "BEB on G₀W₀'s levels": 20.8}], "agreement": {"BEB on G₀W₀'s levels against BEB on Hartree–Fock's levels": {"on_each_member's_sign": {"agree": 4, "disagree": 0}, "on_each_pair's_order": {"agree": 5, "disagree": 0, "too_close_to_tell": 1}, "mean_difference": 2.3, "mean_absolute_difference_as_percent_of_the_mean_size": 14.1, "mean_absolute_difference_in_changes_between_members_as_percent_of_their_mean_size": 15.6}}}, {"quantity": "the mean static electronic polarisability, in Å³", "methods_and_checks": ["ωB97M-V without its VV10 term, in PySCF, with all electrons in x2c-TZVPPall and diffuse functions. The polarisability is the electronic part alone, from the dipole in small static fields. The check that follows covers only the members that are marked as within it. On 16 measured polarisabilities (of hydrides, halides, three metallocenes and OsO4), ωB97M-V is off by a mean of 0.31 Å³ (3.6%), which passes the limit of 6% that was set beforehand, as do its trends."], "members": [{"member": "ZrCp(NH2)2 (X = Cp)", "ωB97M-V": 17.4}, {"member": "ZrCl(NH2)2 (X = Cl)", "ωB97M-V": 12.5}, {"member": "Zr(NH2)3 (X = NH2, amido)", "ωB97M-V": 12.7}, {"member": "Zr(NH2)2(NMe2) (X = NMe2, dimethylamido)", "ωB97M-V": 16.7}]}]}